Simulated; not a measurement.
{"formula": "LaCrSi", "space_group": "Pnma", "property": "band gap and magnetic moments under pressure", "method": {"name": "r²SCAN, from cells of slightly less and more volume with the shape and atoms relaxed, at 0 K", "program": "dft", "known_error": "In our tests of r²SCAN on nine mostly stiff crystals without moments, the gap's dE/d ln V was on average 1.0 eV from the measured one and its dE/dP 7 meV per GPa, though a soft crystal's error per GPa can be many times that, and those tests say nothing of a magnet's slopes."}, "notes": ["The remaining notes are on the crystal's structure and ground state.", "r²SCAN puts the magnetic metals Cr, Fe and Co too low in energy beside many of their compounds, so one that has been made can seem unstable, most of all where that element is among its competing phases.", "r²SCAN can choose the wrong magnetic order, or give one to a crystal that really has none."], "caution": "Some of these results are doubtful; see the notes after them.", "structure": {"cell": {"a": 7.505, "b": 4.491, "c": 7.83}, "sites": [["La", "4c", 0.002, 0.25, 0.1937], ["Cr", "4c", 0.1538, 0.25, 0.5711], ["Si", "4c", 0.2991, 0.25, 0.8977]], "relaxed_in": "r²SCAN", "starting_structure": "a guess, made by putting other elements into a known structure and scaling its cell"}, "values": {"gap_slope_with_pressure_meV_per_GPa": 0.4, "gap_slope_with_log_volume_eV": -0.03, "least_direct_gap_slope_with_log_volume_eV": -0.02, "log_moment_slope_with_log_volume": 0.48, "hydrostatic_bulk_modulus_GPa": 68.4}, "ground_state": {"method": "r²SCAN", "program": "dft", "energy_above_hull_meV_per_atom": 44, "band_gap_eV": 0.17, "magnetic_order": "antiferromagnetic"}, "notes_on_the_results": {"notes": ["With 1% less and more volume (steps of 0.01 in ln V), and the shape and atoms relaxed, in the same magnetic order, the pressure changes by +0.70 and −0.67 GPa, which is a bulk modulus of 68.4 GPa. Each 1% of volume changes a by 0.25%, b by 0.26% and c by 0.49%.", "The r²SCAN gap changes by 0 meV when squeezed and by 0 meV when stretched, so dE/d ln V is −0.03 eV and dE/dP is 0.4 meV per GPa.", "The gap stays direct, so the least direct gap has nearly the same slope.", "The integral of the spin density's size, which is 1.55 μB per atom, changes by −0.49% when squeezed and by +0.48% when stretched, so d ln m/d ln V is 0.48.", "A slope of under 1 eV in the volume is within the method's error, so even its sign is unsure.", "The remaining notes are on the crystal's structure and ground state.", "Another structure of this formula, one built by analogy with a form of LaMnSi, in space group P4/nmm, lies 29 meV per atom below the crystal.", "Calculated moments can open a gap as narrow as this crystal's in one that is really a metal, as r²SCAN's do in TaSe₂, though a real gap may also be wider."]}, "run_times": {"this_property": ["r²SCAN relaxation in a fixed cell, 6 runs (12 atoms, 160 k-points, spin-polarised): from 31 s (2 steps) to 62 s (3 steps) on 16 vCPUs, summing to 4.5 min.", "r²SCAN single point with band energies, 3 runs (12 atoms, 160 k-points, spin-polarised): from 49 s (bands at 114 k-points) to 68 s (bands at 123 k-points) on 16 vCPUs (Intel Xeon), summing to 3.0 min.", "Together these used 2.0 vCPU-hours."]}}